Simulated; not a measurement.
{"material": "amorphous Sr₀.₇Y₀.₃O₁.₁₅ on GaN", "family": "amorphous insulators on GaN and silicon carbide", "design": {"channel": "GaN", "host": "Sr", "guest": "Y", "share": 0.3, "nitrogen": 0}, "what": "one cell of amorphous Sr₀.₇Y₀.₃O₁.₁₅", "formula": "Sr33Y14O54", "method": "Quenched from the melt with the learned potential PET-MAD, which also gave the vibrations, and relaxed with its cell in r²SCAN (our DFT code). The gap with vibrations is from one snapshot, so its difference from the gap at rest is noisy. A gap is at Γ. It passes over one filled level for every 20 anions, and up to as many empty ones that are spread over fewer than ten atoms. The optical permittivity is from r²SCAN in VASP.", "check_against_measurements": {"summary": "Barriers for holes were compared with 18 photoemission values from three groups, mostly of simple oxides on GaN. A change of insulator within one group's values was 0.63 eV off, against 1.03 eV for predicting no change, but among the metal oxides alone it was hardly better than predicting no change. Barriers for electrons failed the same check (1.6 eV off, no better than no change), and oxynitrides, the interface's own dipole and the other properties are unchecked.", "properties": {"barrier for holes": {"bar": "missed, with an error in a change of 0.63 eV, where 0.5 was allowed and predicting no change gives 1.03", "least_change_taken_as_resolved": "0.65 eV"}}, "failed": {"barrier for electrons": "an error in a change of 1.63 eV, against a bar of 0.50 and 1.60 for predicting no change"}}, "known_limit": "Against 12 measured cases on GaN and SiC, ten of this method's conduction edges were within about 0.8 eV, as often high as low. MgO's was about 3 eV too low, and that of an oxide of Al and Ti 1.5 eV too high. So a change in the barrier for electrons between insulators was no better than predicting none.", "caveats": ["By our own rule, a cell is partly crystallised if its cations' strongest Bragg peak is over half a perfect crystal's. Glassy ones have 0.15 to 0.4 of it, and some lie between.", "The hybrid's gaps of these glasses can miss those of real films by about 2 eV either way. Silica's is 9.9 eV against a measured 8.9 (Afanas'ev and Stesmans, 2000), and MgO's barriers on GaN are 2.3 eV for holes and 0.1 for electrons, against a measured 1.2 and 2.8 (Supardan and colleagues, 2019)."], "quench_ps": 13.8, "partly_crystallised": false, "gap_ev": {"r2scan": 2.824, "hse06": 3.766, "dielectric_dependent_pbe0": 4.942, "dielectric_dependent_pbe0_with_vibrations": 4.787}, "cations": {"Sr": {"anions_around": 5.0, "median_bond_angstrom": 2.49}, "Y": {"anions_around": 5.357, "median_bond_angstrom": 2.256}}, "largest_force_left_ev_angstrom": 0.032, "structure_from_learned_potential": {"lattice_angstrom": [[12.517, 0.0, 0.0], [0.0, 12.517, 0.0], [0.0, 0.0, 12.517]], "sites_fractional": [["O", 0.9984, 0.1036, 0.741], ["O", 0.6442, 0.7113, 0.6612], ["Y", 0.8255, 0.6296, 0.0181], ["O", 0.2043, 0.4989, 0.989], ["Sr", 0.3471, 0.0056, 0.4318], ["Sr", 0.2823, 0.8712, 0.841], ["O", 0.8814, 0.7195, 0.6748], ["Sr", 0.4779, 0.8023, 0.5991], ["O", 0.3599, 0.8203, 0.4497], ["O", 0.7793, 0.4912, 0.1146], ["Sr", 0.4309, 0.1108, 0.6661], ["O", 0.8104, 0.3099, 0.7627], ["Sr", 0.0677, 0.7528, 0.6386], ["Y", 0.9286, 0.9614, 0.8249], ["O", 0.3006, 0.6192, 0.2724], ["Sr", 0.2224, 0.9366, 0.1257], ["Sr", 0.1787, 0.6282, 0.1229], ["Sr", 0.0485, 0.1792, 0.9208], ["O", 0.8099, 0.7452, 0.187], ["Sr", 0.2974, 0.321, 0.6698], ["Y", 0.8051, 0.7548, 0.5158], ["Y", 0.2203, 0.4722, 0.3374], ["Y", 0.9093, 0.2258, 0.6428], ["Sr", 0.2611, 0.2246, 0.19], ["O", 0.3496, 0.3854, 0.26], ["O", 0.8016, 0.5698, 0.5004], ["O", 0.0795, 0.8735, 0.7991], ["O", 0.0914, 0.8439, 0.2442], ["O", 0.2158, 0.2724, 0.8537], ["O", 0.7491, 0.2015, 0.5647], ["Y", 0.8525, 0.1609, 0.1176], ["O", 0.9835, 0.1299, 0.5006], ["O", 0.4626, 0.5783, 0.5184], ["Sr", 0.117, 0.2658, 0.4689], ["O", 0.3719, 0.9669, 0.9879], ["O", 0.6519, 0.4704, 0.686], ["O", 0.4371, 0.5776, 0.9787], ["O", 0.1716, 0.1004, 0.0407], ["O", 0.8381, 0.0233, 0.2346], ["O", 0.3834, 0.7227, 0.7613], ["Sr", 0.4515, 0.3867, 0.4356], ["Sr", 0.6805, 0.0735, 0.9096], ["Sr", 0.7989, 0.3666, 0.9441], ["Sr", 0.9836, 0.9475, 0.4012], ["O", 0.8849, 0.8029, 0.9144], ["O", 0.558, 0.697, 0.1955], ["O", 0.7632, 0.941, 0.7711], ["Sr", 0.4852, 0.0604, 0.1133], ["O", 0.9493, 0.2905, 0.0325], ["Sr", 0.9716, 0.4028, 0.1875], ["Sr", 0.8492, 0.5003, 0.6953], ["O", 0.2738, 0.0432, 0.7634], ["O", 0.208, 0.7533, 0.978], ["Y", 0.1398, 0.0425, 0.6428], ["Y", 0.6317, 0.5754, 0.5459], ["O", 0.7052, 0.2165, 0.0485], ["O", 0.4801, 0.2889, 0.6036], ["O", 0.9943, 0.6674, 0.0681], ["Sr", 0.1909, 0.7617, 0.396], ["Sr", 0.6862, 0.0184, 0.609], ["O", 0.0552, 0.5636, 0.2801], ["O", 0.889, 0.0538, 0.9672], ["Y", 0.7571, 0.7663, 0.7877], ["Sr", 0.7084, 0.604, 0.279], ["O", 0.8355, 0.2739, 0.2528], ["O", 0.5966, 0.1438, 0.7578], ["Y", 0.2975, 0.1208, 0.9277], ["O", 0.9896, 0.3741, 0.6], ["Sr", 0.8253, 0.9013, 0.0758], ["Sr", 0.4489, 0.5304, 0.1708], ["O", 0.7904, 0.9293, 0.4651], ["Y", 0.9739, 0.7185, 0.2428], ["O", 0.9005, 0.5351, 0.8878], ["O", 0.6509, 0.7274, 0.4263], ["Y", 0.6432, 0.2895, 0.6755], ["Sr", 0.5412, 0.7713, 0.0285], ["O", 0.6369, 0.9415, 0.0639], ["O", 0.1315, 0.6248, 0.7894], ["Sr", 0.352, 0.3833, 0.9488], ["O", 0.144, 0.6271, 0.5157], ["Sr", 0.9892, 0.5363, 0.4656], ["O", 0.6789, 0.6797, 0.919], ["O", 0.3452, 0.4787, 0.7762], ["O", 0.3391, 0.0488, 0.2441], ["O", 0.9476, 0.7469, 0.4174], ["O", 0.1258, 0.9108, 0.5326], ["Sr", 0.2961, 0.579, 0.6117], ["Sr", 0.0823, 0.4477, 0.8579], ["Sr", 0.46, 0.6935, 0.3595], ["Sr", 0.6958, 0.8771, 0.2971], ["O", 0.2476, 0.1463, 0.5551], ["Sr", 0.5365, 0.5854, 0.8018], ["Y", 0.0463, 0.7258, 0.9055], ["O", 0.1205, 0.332, 0.2904], ["O", 0.5831, 0.4657, 0.3158], ["O", 0.3968, 0.2149, 0.0331], ["Y", 0.2933, 0.6168, 0.8798], ["Sr", 0.6741, 0.3481, 0.1941], ["O", 0.2604, 0.4112, 0.4974], ["Sr", 0.8225, 0.1459, 0.3937], ["O", 0.505, 0.9862, 0.5554]]}, "structure_after_r2scan": {"lattice_angstrom": [[12.39, 0.176, 0.042], [0.176, 12.749, -0.007], [0.042, -0.007, 12.372]], "sites_fractional": [["O", 0.9945, 0.0973, 0.7362], ["O", 0.6601, 0.7347, 0.6553], ["Y", 0.829, 0.6356, 0.0074], ["O", 0.2419, 0.5008, 0.0215], ["Sr", 0.3398, 0.9987, 0.4304], ["Sr", 0.3058, 0.8619, 0.8397], ["O", 0.884, 0.8281, 0.6776], ["Sr", 0.479, 0.7953, 0.586], ["O", 0.3613, 0.8168, 0.4292], ["O", 0.781, 0.4931, 0.1149], ["Sr", 0.4118, 0.1341, 0.6502], ["O", 0.7935, 0.2831, 0.7742], ["Sr", 0.0676, 0.7633, 0.6649], ["Y", 0.9239, 0.9594, 0.8161], ["O", 0.3053, 0.5979, 0.281], ["Sr", 0.2417, 0.9341, 0.1273], ["Sr", 0.1896, 0.6444, 0.1396], ["Sr", 0.0521, 0.1734, 0.9182], ["O", 0.8129, 0.7426, 0.169], ["Sr", 0.1993, 0.3277, 0.6636], ["Y", 0.804, 0.7667, 0.5251], ["Y", 0.2227, 0.4518, 0.3161], ["Y", 0.9007, 0.211, 0.6387], ["Sr", 0.2725, 0.2207, 0.1725], ["O", 0.3732, 0.3706, 0.2567], ["O", 0.8338, 0.5906, 0.5475], ["O", 0.0929, 0.8923, 0.8156], ["O", 0.1038, 0.8128, 0.2213], ["O", 0.221, 0.2402, 0.8377], ["O", 0.7368, 0.1948, 0.5658], ["Y", 0.8658, 0.1619, 0.1226], ["O", 0.9625, 0.1283, 0.4893], ["O", 0.4766, 0.5921, 0.5258], ["Sr", 0.1, 0.2451, 0.4421], ["O", 0.3936, 0.9561, 0.9899], ["O", 0.6592, 0.4683, 0.6705], ["O", 0.4519, 0.5283, 0.9265], ["O", 0.1839, 0.0898, 0.034], ["O", 0.8485, 0.0219, 0.2317], ["O", 0.3859, 0.704, 0.7557], ["Sr", 0.451, 0.4028, 0.4393], ["Sr", 0.6996, 0.1281, 0.8893], ["Sr", 0.7932, 0.3696, 0.9548], ["Sr", 0.9745, 0.949, 0.4115], ["O", 0.8903, 0.803, 0.9196], ["O", 0.5295, 0.6589, 0.1677], ["O", 0.7395, 0.9603, 0.8041], ["Sr", 0.4977, 0.0663, 0.118], ["O", 0.9542, 0.2947, 0.0317], ["Sr", 0.9684, 0.4047, 0.1903], ["Sr", 0.85, 0.4703, 0.6998], ["O", 0.2905, 0.0245, 0.7553], ["O", 0.243, 0.7555, 0.9915], ["Y", 0.1466, 0.0327, 0.655], ["Y", 0.6528, 0.566, 0.5195], ["O", 0.7103, 0.2199, 0.0683], ["O", 0.4708, 0.3056, 0.5961], ["O", 0.0053, 0.6394, 0.0571], ["Sr", 0.1845, 0.7588, 0.4055], ["Sr", 0.6691, 0.0171, 0.6192], ["O", 0.057, 0.5579, 0.2887], ["O", 0.8908, 0.0581, 0.9665], ["Y", 0.7519, 0.792, 0.7921], ["Sr", 0.6941, 0.6125, 0.2471], ["O", 0.8446, 0.2719, 0.2613], ["O", 0.5728, 0.1604, 0.7552], ["Y", 0.3114, 0.1052, 0.9186], ["O", 0.9982, 0.3496, 0.6064], ["Sr", 0.8084, 0.9113, 0.0687], ["Sr", 0.4236, 0.5093, 0.1252], ["O", 0.7783, 0.9389, 0.467], ["Y", 0.9706, 0.7091, 0.2422], ["O", 0.8785, 0.5226, 0.8823], ["O", 0.6645, 0.719, 0.413], ["Y", 0.63, 0.2939, 0.6664], ["Sr", 0.532, 0.7884, 0.0339], ["O", 0.6237, 0.9231, 0.1254], ["O", 0.1172, 0.6524, 0.8286], ["Sr", 0.3574, 0.3621, 0.9031], ["O", 0.1427, 0.6424, 0.5441], ["Sr", 0.0115, 0.5352, 0.4817], ["O", 0.677, 0.7003, 0.9211], ["O", 0.2557, 0.4734, 0.7742], ["O", 0.3444, 0.0519, 0.2424], ["O", 0.9426, 0.7588, 0.4081], ["O", 0.1314, 0.9101, 0.5356], ["Sr", 0.3015, 0.5674, 0.6091], ["Sr", 0.0731, 0.4872, 0.9132], ["Sr", 0.4588, 0.6804, 0.3483], ["Sr", 0.7022, 0.879, 0.3002], ["O", 0.2259, 0.1473, 0.5559], ["Sr", 0.5621, 0.5984, 0.7877], ["Y", 0.0673, 0.7647, 0.9406], ["O", 0.1259, 0.3186, 0.267], ["O", 0.6292, 0.4705, 0.3701], ["O", 0.4034, 0.2096, 0.0163], ["Y", 0.2962, 0.607, 0.8798], ["Sr", 0.6824, 0.3538, 0.2161], ["O", 0.2331, 0.4165, 0.4837], ["Sr", 0.7994, 0.1371, 0.3922], ["O", 0.4924, 0.9868, 0.5552]]}, "run_times": ["r²SCAN and HSE06 on the channel's crystal in our DFT code (4 atoms): 11 s on 16 vCPUs (Intel Xeon).", "melt, quench and vibrations of the glass with PET-MAD, 6 runs (101 atoms): 1,297 to 1,345 s each on 4 vCPUs (AMD EPYC).", "r²SCAN relaxation of the glass in our DFT code, 6 runs (101 atoms): 209 to 614 s each on 16 vCPUs (AMD EPYC, Intel Xeon).", "levels of the glass in our DFT code, once with HSE06 and twice with dielectric-dependent PBE0, 6 runs (101 atoms): 263 to 509 s each on 16 vCPUs (AMD EPYC, Intel Xeon).", "melt and quench of the insulator on the channel with PET-MAD, 10 runs (278 atoms): 696 to 3,234 s each on 16 vCPUs (AMD EPYC, Intel Xeon).", "r²SCAN relaxation of the stack in our DFT code, 10 runs (368 atoms): 458 to 1,152 s each on 16 vCPUs (Intel Xeon)."]}